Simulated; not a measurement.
{"formula": "LiSrAs", "space_group": "Pnma", "property": "Bader charges", "method": {"name": "r²SCAN, with Bader's analysis of the density", "program": "our DFT code", "known_error": "In our tests on over 100 crystals, our DFT code's and VASP's mean charges of an element differed by 0.01 e in the median, and by about 0.3 e at most, in perchlorates, where our DFT code's match a calculation with all the electrons."}, "notes": ["A Bader charge is not an oxidation state: in a salt it's usually smaller, and in an alloy it also counts how the atoms share the space.", "Our own script averages the atoms' charges, and gives any maximum of the density on a bond between two like atoms of a non-metal or metalloid to those atoms.", "The remaining notes are on the crystal's structure and ground state.", "The gap in r²SCAN is typically 20 to 30% too narrow, by our tests."], "structure": {"cell": {"a": 7.632, "b": 4.512, "c": 8.086}, "sites": [["Li", "4c", 0.1533, 0.25, 0.0702], ["Sr", "4c", 0.0078, 0.25, 0.7036], ["As", "4c", 0.2764, 0.25, 0.4048]], "relaxed_in": "r²SCAN", "starting_structure": "a measured one from the Crystallography Open Database"}, "values": {"mean_charges_e": {"Li": 0.86, "Sr": 1.38, "As": -2.24}, "mean_basin_volumes_Å3": {"Li": 3.9, "Sr": 20.3, "As": 45.4}}, "ground_state": {"method": "r²SCAN", "program": "our DFT code", "energy_above_hull_meV_per_atom": 0, "magnetic_order": "none"}, "run_times": {"this_property": ["Our DFT code, r²SCAN single point with Bader charges (12 atoms, 144 k-points): 20 s on 4 vCPUs (AMD EPYC)."]}}